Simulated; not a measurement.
{"film": "amorphous In–Ga oxide (In:Ga = 1:5)", "defect": "one H in an oxygen vacancy", "method": "Plane-wave PAW DFT in VASP 6.6.1, with the potentials In_d, Ga_d_GW, Zn, O and H, at 450 eV, in a periodic amorphous cell of about 72 metal atoms, made self-consistent at the one k-point (¼, ¼, ¼). Each run begins with a rough one in PBEsol, which in a charged cell gives a BRMIX warning, as it starts from neutral atoms. Every run is a single point at a structure that r²SCAN relaxed in our DFT code, in a cell that a learned potential had quenched. A defect's structure is a minimum from a search about one site. It needn't be the lowest there, nor its charge the stable one. The cell has one defect for about 100 O, and a uniform background cancels any charge. Its O are matched to the perfect film's by the least movement, which also names any vacant site, and a distance from the defect is from the nearest of that site and its H. r²SCAN and LAK are meta-GGAs, and HSE06 is a screened hybrid. A shift is a core electron's binding energy, as XPS sees it, less its element's mean in the perfect cell. An initial-state shift has no hole, and is that of the depth of r²SCAN's 1s level, for the metals too. A shift with the hole comes from the cost in total energy of taking an electron from one atom's O 1s, In 3d, Ga 2p or Zn 2p shell and out of the cell, while the valence electrons relax, without spin, and the atoms and the other core electrons are held. That cost less the 1s level's depth is set against its mean over eight O, or two atoms of that metal, drawn at random from the perfect cell, and the difference is added to the initial-state shift. A defect's cell is aligned with the perfect one on the levels of the half of the atoms that lie furthest from the defect. The atoms described are any hydroxyl's O, the nearest metal to any H on metal and, where electrons are trapped, the nearby metal or pair of metals whose spheres gain most s electrons in r²SCAN. Beside an H, those must also match the metals that hold the electrons in our DFT code. If that leaves no O or no metal, the most changed one is added, which is that within 4 Å whose 1s level the defect moves most, up or down. In, Ga and Zn count as bonded to O within 2.65, 2.35 and 2.5 Å, and to H within 2.45, 2.2 and 2.25, and H to O within 1.3.", "film's_making": "The film is modelled by 8 cubic, periodic and stoichiometric cells of 180 atoms, with no surface and no hydrogen of their own. A learned potential cooled each from a melt, at 10 K/ps from 1,900 to 700 K, at no pressure. r²SCAN relaxed the cells to zero pressure, though a cube keeps a shear stress of about 1 GPa, and aged them: it put a vacancy (neutral, and +2) or a proton at each O, or a hydride beside each metal atom, relaxed, undid that and relaxed again, and kept any form that was over 0.04 eV lower with no O–O or metal–metal bond. A wider search can still find lower ones. A sputtered or ALD film isn't made so, and its structure may differ.", "known_errors": "An initial-state shift can have the wrong sign beside a defect: in our first 450 or so defects, r²SCAN's hole added 0.4 to 1.0 eV at a hydroxyl, and took 0.3 to 1.0 eV from a metal with trapped electrons, 0.2 ± 0.1 from a hydride's metal and 0.1 ± 0.2 from an O beside a vacancy. Beside a charged defect that was alone, with no free carriers, the shifts would be roughly 0.2 eV higher for each positive charge and lower for each negative one, which can be 100% of them, and that isn't added. The few drawn atoms leave the zero of the shifts with a hole unsure by about 0.04 eV, or 8% of a shift of 0.5 eV. In five defects' cells, a cutoff of 600 eV or four k-points moved r²SCAN's shifts by at most 0.01 eV, or 2% of their mean size. Between gases, such shifts were within about 5% of those of PySCF with all electrons, though each metal had only two or three gases. No larger cell was tried, and no second code has repeated a film.", "lab_check": "Against hydroxyls' measured O 1s shifts in eight crystalline hydroxides and oxyhydroxides, r²SCAN's were 14% (0.16 eV) off on average, mostly too small, which passes our bar of 25%. LAK's and HSE06's were 12% off. In amorphous InGaZnO₄, ZnGa₂O₄ and ZnAl₂O₄, seven separations of O 1s from a metal's line, less the same in that metal's own oxide, were 92% (0.23 eV) off in r²SCAN, which misses that bar, though the sources themselves scatter by 0.1 to 0.3 eV. The shifts of metal–metal bonds in GaSe and InSe had the right sign and were 33% too small, but are too few for a test. No shift at a vacancy or a hydride was checked.", "series": "XPS shifts: single H atoms in oxygen vacancies in amorphous In–Ga oxide (In:Ga = 1:5)", "cell": {"name": "cell 7, site 85", "atoms_with_no_defect": "In12 Ga60 O108", "side_Å": 12.94, "film's_density_g/cm³": 5.5}, "charge": "−1", "hydrogen_is": "H on metal", "metals_about_the_vacant_site_in_the_perfect_film": "InGa2", "atoms_within_4_Å_of_the_defect_or_described_below,_by_their_numbers_in_this_cell,_xyz_in_Å": "the vacant site: -0.25 0.52 1.32; H 179: 0.00 0.00 0.00; Ga 56: 1.42 0.60 -0.02; Ga 65: -1.83 0.32 1.87; In 2: 0.22 1.79 2.70; O 140: 2.06 1.19 1.62; O 141: -0.97 -2.40 -0.04; O 162: -1.69 2.18 -0.32; O 143: 1.33 2.12 -1.19; O 112: 2.58 -0.65 -0.81; O 160: -1.81 -1.74 2.22; Ga 55: -0.19 -2.41 -1.70; O 103: -3.02 -0.05 0.45; O 129: 0.42 -1.06 -2.83; Ga 38: -0.17 -2.57 1.67; O 127: -1.83 2.86 2.67; O 75: 1.63 -2.17 1.58; Ga 49: -0.42 2.67 -1.61; O 166: 0.48 3.59 1.53; Ga 13: -2.76 -1.92 0.30; O 115: -0.62 1.06 4.75; Ga 28: -3.20 1.28 -0.87; O 152: -3.31 0.29 3.15; O 156: -0.85 1.68 -3.09; Ga 26: 2.36 -0.78 -2.71; O 89: 1.39 -3.20 -1.20; Ga 53: 2.78 -2.47 0.01; In 1: -1.75 4.00 0.81; O 157: 0.20 -2.43 3.85; O 164: -3.07 -1.99 -1.52", "about_this_form": ["Its H is bonded as at charge +1, and metals nearby trap the two further electrons. Except in Ga-rich films with no In, such forms nearly always lie over their site's form at +1 in HSE06, even with the Fermi level at the conduction edge."], "atoms": [{"line": "O 1s of atom 127", "is": "the most changed O within 4 Å", "neighbours_(and_how_many_O_each_metal_has)": "Ga at 1.81 Å (4 O), In at 2.18 Å (6 O), In at 2.32 Å (5 O)", "from_the_defect_Å": 3.13, "in_the_perfect_film": "Ga at 1.89 Å (4 O), Ga at 1.95 Å (5 O), In at 2.31 Å (6 O), In at 2.57 Å (6 O)", "moved_from_there_Å": 0.32, "initial-state_shift_in_r²SCAN_eV": -0.64, "of_which_the_change_from_the_perfect_film_eV": -1.12, "shift_with_the_hole_eV": {"r²SCAN": -0.93, "LAK": -0.94, "HSE06": -0.96}}, {"line": "Ga 2p of atom 56", "is": "the nearest metal to an H on metal", "neighbours": "O at 1.86, 1.88 and 1.92 Å; H at 1.54 Å; nearest metal Ga at 3.16 Å", "from_the_defect_Å": 1.54, "in_the_perfect_film": "O at 1.85, 1.85, 1.90 and 1.94 Å; nearest metal In at 2.98 Å", "moved_from_there_Å": 0.26, "initial-state_shift_in_r²SCAN_eV": -0.12, "of_which_the_change_from_the_perfect_film_eV": -0.63, "shift_with_the_hole_eV": {"r²SCAN": -0.24, "LAK": -0.26, "HSE06": -0.28}}, {"line": "Ga 2p of atom 65", "is": "a metal with a share of the trapped electrons", "neighbours": "O at 1.90, 1.96 and 2.08 Å; nearest metal In at 2.66 Å", "from_the_defect_Å": 1.69, "in_the_perfect_film": "O at 1.87, 1.88, 1.95, 1.99 and 2.12 Å; nearest metal Ga at 2.87 Å", "moved_from_there_Å": 0.83, "s_electrons_gained_in_r²SCAN": 0.21, "initial-state_shift_in_r²SCAN_eV": 0.35, "of_which_the_change_from_the_perfect_film_eV": -0.42, "shift_with_the_hole_eV": {"r²SCAN": -0.16, "LAK": -0.16, "HSE06": -0.19}}, {"line": "In 3d of atom 2", "is": "a metal with a share of the trapped electrons", "neighbours": "O at 2.17, 2.21, 2.24, 2.32 and 2.33 Å; nearest metal Ga at 2.66 Å", "from_the_defect_Å": 1.94, "in_the_perfect_film": "O at 2.12, 2.12, 2.14, 2.16, 2.18 and 2.57 Å; nearest metal Ga at 2.98 Å", "moved_from_there_Å": 0.36, "s_electrons_gained_in_r²SCAN": 0.07, "initial-state_shift_in_r²SCAN_eV": 0.05, "of_which_the_change_from_the_perfect_film_eV": -0.1, "shift_with_the_hole_eV": {"r²SCAN": -0.37, "LAK": -0.39, "HSE06": -0.42}}], "other_atoms_within_4_Å": {"columns": "the atom (and its neighbours), its distance from the defect in Å, its initial-state shift in r²SCAN, and the change in that from the perfect film, in eV", "rows": ["O 140 (InGa2) 2.42 -0.13 -0.12", "O 141 (Ga3) 2.59 0.34 0.14", "O 162 (InGa2, was InGa3) 2.75 0.04 -0.77", "O 143 (Ga3) 2.77 0.13 -0.33", "O 112 (Ga3) 2.78 0.16 -0.14", "O 160 (Ga4, was Ga3) 2.89 0.67 0.67", "Ga 55 (4 O) 2.96 0.14 0.14", "O 103 (Ga3) 2.96 0.41 -0.11", "O 129 (Ga3) 3.05 0.12 0.07", "Ga 38 (5 O) 3.07 0.27 0.18", "O 75 (Ga3) 3.14 0.14 0.08", "Ga 49 (4 O) 3.14 -0.05 -0.40", "O 166 (In3Ga, was In2Ga) 3.16 -0.32 -0.06", "Ga 13 (5 O) 3.37 -0.01 0.09", "O 115 (In3Ga) 3.49 0.56 -0.38", "Ga 28 (4 O) 3.55 -0.08 -0.55", "O 152 (Ga3) 3.58 0.54 -0.09", "O 156 (Ga3) 3.62 -0.33 -0.21", "Ga 26 (5 O) 3.68 0.01 -0.04", "O 89 (Ga3) 3.69 -0.12 0.10", "Ga 53 (6 O) 3.71 0.07 -0.01", "In 1 (6 O) 3.82 -0.21 -0.47", "O 157 (InGa3) 3.92 -0.15 0.03", "O 164 (InGa2) 3.96 -0.17 0.04"]}, "initial-state_shifts_in_r²SCAN_of_the_cell's_107_O": {"mean_change_from_the_perfect_film_of_the_17_within_4_Å_eV": -0.13, "greatest_eV": {"here": 1.06, "at_the_same_sites_in_the_perfect_film": 1.1}, "number_over_+0.8_eV": {"here": 2, "at_the_same_sites_in_the_perfect_film": 4}}, "rough_addition_to_the_shifts_beside_the_defect_if_it_were_alone,_with_no_background_or_free_carriers,_as_a_point_charge_in_the_film's_calculated_static_permittivity_eV": -0.22, "mean_seconds_for_one_hole_on_16_vCPUs,_with_the_last_two_starting_from_r²SCAN's_orbitals": {"the start in PBEsol": 348, "r²SCAN": 430, "LAK": 511, "HSE06": 2704}, "run_times": ["r²SCAN ground state, with core levels and field gradients, in VASP, 2 runs (180 atoms): 568 to 652 s each on 16 vCPUs (AMD EPYC, Intel Xeon).", "single points with a core hole in r²SCAN, then LAK, then HSE06, in VASP, 4 runs (180 atoms): 3,227 to 4,728 s each on 16 vCPUs (AMD EPYC, Intel Xeon).", "LAK ground state, with core levels and field gradients, in VASP (180 atoms): 902 s on 16 vCPUs (AMD EPYC).", "HSE06 ground state, with core levels and field gradients, in VASP (180 atoms): 2,805 s on 16 vCPUs (Intel Xeon)."]}